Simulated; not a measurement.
{"formula": "Bi3Te2Se", "space_group": "P-3m1", "property": "orbital make-up of the electronic states", "method": {"name": "r²SCAN+rVV10, with Löwdin's projections of the states", "program": "our DFT code", "known_error": "In our tests on 61 crystals, our DFT code and VASP agreed within 0.05 eV on a centre and 1 point on a share nine times in ten, but another choice of orbitals often changes a share by 10 to 60% of itself, and typically moves a centre by 0.1 eV, or by 0.3 for an early metal's d and 0.7 for a metal's p."}, "notes": ["Our DFT code projects the states on free atoms' orbitals, made orthogonal by Löwdin's method, and our own script averages over energy, so counts and shares are approximate.", "A shell's centre is the mean energy of the middle 80% of its filled states, over all its element's atoms, and its marks are the means around their 10% and 90% points. Its count includes its share of the bonds, so a formally empty shell has one too.", "Energies are from the Fermi level, and states are counted down to −17 eV. A shell may have gaps between its marks, so its centre is a mean and needn't be a level. Weight in a distant band can pull a mark far out, and the centre too.", "Densities of states are of both spins, and are converged to about 5%, except beside narrow peaks and in dips. Those at the Fermi level are averaged over about 0.1 eV, so beside a steep edge they take in its tail.", "The rest of the states lies in shells that aren't named, such as most elements' outer s, or in no orbital, as between the atoms.", "These states are calculated without spin–orbit coupling, which would split Bi 6p, Se 4p and Te 5p."], "caution": "The crystal's structure or ground state is in some doubt; see the notes after the results.", "structure": {"cell": {"a": 4.346, "c": 24.463}, "sites": [["Bi", "2c", 0, 0, 0.133], ["Bi", "2d", "1/3", "2/3", 0.2818], ["Bi", "2d", "1/3", "2/3", 0.5345], ["Te", "2c", 0, 0, 0.3532], ["Te", "2d", "1/3", "2/3", 0.0623], ["Se", "2d", "1/3", "2/3", 0.7921]], "relaxed_in": "r²SCAN+rVV10", "starting_structure": "a calculated one from the Open Quantum Materials Database"}, "values": {"filled_shells": {"Bi 6s": {"electrons_per_atom": 1.9, "centre_eV": -11.08, "lower_mark_eV": -13.3, "upper_mark_eV": -5.6}, "Bi 6p": {"electrons_per_atom": 2.7, "centre_eV": null, "lower_mark_eV": null, "upper_mark_eV": -1.1}, "Te 5s": {"electrons_per_atom": 1.9, "centre_eV": -11.38, "lower_mark_eV": -13.0, "upper_mark_eV": -8.1}, "Te 5p": {"electrons_per_atom": 4.3, "centre_eV": -2.92, "lower_mark_eV": -5.5, "upper_mark_eV": -1.4}, "Se 4p": {"electrons_per_atom": 4.6, "centre_eV": -3.21, "lower_mark_eV": -5.8, "upper_mark_eV": -1.5}}, "states_at_the_fermi_level_per_eV_per_atom": 0.037, "mean_states_per_eV_per_atom_in_ranges_from_the_fermi_level": {"−1.5 to 0 eV": 0.34, "−0.3 to 0 eV": 0.076, "0 to 0.3 eV": 0.021, "0 to 1.5 eV": 0.46}, "shares_at_the_fermi_level_percent": {"Bi 6p": 70, "Te 5p": 11, "Te 5s": 6, "Bi 6s": 5, "Se 4p": 3, "the rest": 4}, "states_at_the_fermi_level_per_eV_per_atom_of_its_element": {"Bi 6s": 0.004, "Bi 6p": 0.052, "Te 5s": 0.007, "Te 5p": 0.013, "Se 4p": 0.007}}, "ground_state": {"method": "r²SCAN+rVV10", "program": "our DFT code", "energy_above_hull_meV_per_atom": 1, "magnetic_order": "none"}, "notes_on_the_results": {"notes": ["Part of Bi 6p lies far down, among the s bands, which pull its lower mark down to −9.0 eV, and can pull its centre too, which comes out at −3.50 eV, so neither is given as a value.", "Within 1.5 eV of the Fermi level the density of states, per eV and atom and averaged over about 0.1 eV, is highest (0.93) at −1.35 eV. Within 1.5 eV of the Fermi level it is lowest (0.021) at +0.15 eV.", "The remaining notes are on the crystal's structure and ground state.", "The ground state's bands, in r²SCAN+rVV10, touch or overlap only slightly, and that functional can close a real gap."]}, "run_times": {"this_property": ["Our DFT code, r²SCAN+rVV10 single point with density of states (12 atoms, 300 k-points, 972-point k-mesh for the density of states): 40 s on 16 vCPUs (AMD EPYC)."]}}